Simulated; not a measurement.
{"formula": "AgCd2AlO4", "space_group": "I-42m", "property": "Pockels effect", "method": {"name": "r²SCAN perturbation theory for χ⁽²⁾, the Raman tensors, the Born charges and the vibrations at Γ, in a clamped cell at 0 K and at low optical frequency", "program": "The DFT code, with our own scripts for combining those by Veithen, Gonze and Ghosez's formula", "known_error": "The error of these figures isn't known, since our tests against measurement counted no such run."}, "notes": ["A direction in square brackets is a lattice vector's.", "The remaining notes are on the crystal's structure and ground state.", "r²SCAN puts Cu's and Ag's filled d levels too high, so such a compound's gap is typically 0.8 to 1.5 eV too narrow, and can close."], "caution": "Some of these results are doubtful; see the notes after them.", "values": {"largest_r_pm_per_V": null, "largest_n3r_pm_per_V": null, "largest_n3r_over_the_permittivity_along_the_field_pm_per_V": null}, "structure": {"cell": {"a": 5.116, "c": 8.756}, "sites": [["Ag", "2a", 0, 0, 0], ["Cd", "4d", 0, 0.5, 0.25], ["Al", "2b", 0, 0, 0.5], ["O", "8i", 0.2011, 0.2011, 0.3854]], "relaxed_in": "r²SCAN", "starting_structure": "a calculated one from the Alexandria database"}, "ground_state": {"method": "r²SCAN", "program": "dft", "energy_above_hull_meV_per_atom": 93, "magnetic_order": "none"}, "notes_on_the_results": {"notes": ["This run failed a check, so its figures are only in these notes, as calculated, and aren't given as values. In r²SCAN the gap is only 0.28 eV, under our limit of 0.3 eV, below which a response of third order may be far off. In r²SCAN the least direct gap is only 0.66 eV, under our limit of 0.7 eV, below which a response of third order depends strongly on the gap, and may not be converged.", "The electrons' response keeps r²SCAN's own gap, which is about 0.3 eV on its k-mesh, though a mesh can miss the band edges. The cell is clamped, as above its acoustic resonances, so the part that a piezoelectric strain adds is left out.", "r in pm/V, with its electrons' and its ions' parts in brackets, and x, y and z along a, b and c: r₆₃ = −23.3 (−13.0, −10.3), r₄₁ = −12.1 (−13.2, +1.03), and symmetry gives the rest.", "The largest coefficient for any polarisation of the light and direction of the field is 23.3 pm/V, for light polarised along [110] and a field along c. The clamped permittivity along that field is 19.1.", "Of that coefficient, taken as positive, the electrons give +13.0 pm/V and the ions +10.3. The ions' largest part comes from the vibration at 36 cm⁻¹ (+9.41 pm/V, with its kinetic energy 74% on Ag and 14% on Cd).", "The electrons' refractive index n at low frequency is 2.173 for light polarised across c and 2.155 along it. A field E changes the refractive index n by −n³rE/2.", "The product n³r reaches 239 pm/V, for about the same light and field as r.", "The ratio of n³r to the clamped permittivity along the field reaches 15.2 pm/V, for light polarised at θ = 57° from z and φ = 45° from x, and a field at θ = 66° from z and φ = 45° from x. There n is 2.167, the clamped permittivity is 11.2, and r is 16.8 pm/V, of which the electrons give +14.7 pm/V and the ions +2.10. The ions' largest parts come from the vibrations at 36 cm⁻¹ (+2.69 pm/V, with its kinetic energy 74% on Ag and 14% on Cd) and 206 cm⁻¹ (−1.19 pm/V, with 62% on O, 20% on Al and 14% on Ag)."]}, "run_times": {"this_property": ["r²SCAN DFPT Raman tensors and χ⁽²⁾ with their ground state (8 atoms, 5×5×5 k-mesh, 11×11×11 k-mesh for the density and further k-points of its own for the field's response): 5.2 min on 16 vCPUs (AMD EPYC).", "r²SCAN DFPT Γ-point phonons, permittivity and Born charges with their ground state (8 atoms, 300 k-points, 9×9×9 k-mesh for the density and further k-points of its own for the field's response): 67 s on 16 vCPUs (AMD EPYC).", "r²SCAN DFPT Γ-point phonons with their ground state (8 atoms, 12×12×12 k-mesh): 79 s on 16 vCPUs (AMD EPYC).", "Together these used 2.0 vCPU-hours."]}}